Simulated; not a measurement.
{"material": "amorphous SiO₂/largely crystalline HfO₂ with an oxide layer of 75% B and 25% Sn", "family": "dipole layers between amorphous silica and largely crystalline hafnia", "design": {"dopant": "Sn", "codopant": "B", "share": 75}, "added_cations_1e14_per_cm2": {"B": 5.44, "Sn": 1.81}, "method": "Learned potentials made this structure. NEP89 quenched the two films, and PET-MAD relaxed them, and then, with every mass set to 25 u, melted the middle of the stack at 5000 K, held it at 3200 K for 4.5 ps, cooled it to 1400 K in 9 ps and then to 100 K, and relaxed it. r²SCAN at 500 eV (PAW, Γ point, dipole correction) then relaxed it for up to 12 steps, towards 0.12 eV/Å. Atoms tagged 0 stayed where the potentials put them, and those tagged 2 moved as one body. The undoped stacks' and crystalline oxides' values were calculated beforehand in the DFT code, with the same PAW files. A threshold shift is the vacuum step of a blank, which is the same stack with a layer of HfO₂, less this stack's.", "check_against_measurements": "This method missed its check: for six elements, differences between mean shifts were 0.32 V off, where 0.25 was allowed and predicting no change gives 0.44. That supports a large change's direction, and not its size. The other quantities are unchecked. No measured shift was compared for B. No measured shift was compared for Sn.", "limits": "There is no silicon channel, gate metal or fixed charge, and the layer was put at the interface by hand. The potentials have no explicit long-range electrostatics. PET-MAD's energies favour large dipoles more than r²SCAN's do, so it probably exaggerates differences between layers. The slab's free faces can set its gap. The melt's height is fixed by an assumed volume for each oxide, which the added thickness mostly repeats.", "note": "This is one small glass. Its step scatters from glass to glass by 0.6 to 1.2 V, depending on the layer, so only the mean of many is a prediction. A state's shares are as the DFT code divides it among the atoms, and another division would give other shares.", "zero_of_the_shifts": "The blank only adds HfO₂ to HfO₂, which should shift nothing, yet its vacuum step lies 0.26 ± 0.05 V from that of the stack with no layer, for an unknown cause. So the zero of these shifts is unsure by about that much, and those from the blank were mostly more negative than the measured ones. This layer's mean shift is negative from the blank and positive from the stack with no layer, so the calculation doesn't show which way it moves a threshold.", "threshold_shift_of_all_cells_V": {"mean": -0.013, "standard_error": 0.08, "cells": 111, "mean_from_the_stack_with_no_layer": 0.24}, "r2SCAN": {"vacuum_step_hafnia_less_silica_eV": -0.753, "slab_gap_eV": 3.191, "highest_filled_state_shares": {"Si": 0.0, "O": 0.95, "Hf": 0.04, "B": 0.0, "Sn": 0.0}, "lowest_empty_state_shares": {"Si": 0.01, "O": 0.56, "Hf": 0.1, "B": 0.02, "Sn": 0.32}, "threshold_shift_V": 0.132, "largest_force_left_eV_per_angstrom": 0.106, "dopants": {"B": {"effective_coordination_number": 2.96, "oxygen_bond_angstrom": 1.371, "share_of_its_oxygens_on_Si": 0.24, "share_of_its_oxygens_on_Hf": 0.76}, "Sn": {"effective_coordination_number": 4.97, "oxygen_bond_angstrom": 2.047, "share_of_its_oxygens_on_Si": 0.11, "share_of_its_oxygens_on_Hf": 0.78}}, "Si_O_Si_bridges": 44, "oxygens_on_one_Si": 8, "O_O_bonds": 0}, "structure_from_the_learned_potentials": {"cell_angstrom": [10.5, 10.5, 29.0], "elements": "Si O O Si Si O O O O Si O O O Si O Si O Si O O O O Si O Si Si Si Si O O Si O O O Si Si Si Si O O O O Si O O O Si O O O O O O O O Si O O O O O O O O O Si O Si O Si O Si O O O Hf O O Hf O Hf Hf Hf O O Hf Hf O Hf O O O Hf O Hf O O O O O Hf Hf O O Hf O Hf O O O O O O Hf Hf O O Hf O O O O O Hf O Hf O O O Hf O Hf O O O Hf Hf O O Hf O O O O B O B O O O O O Sn O O Sn O O O O B B B B O", "tags": "011110101110101011011100011100110011010010000101001111111101111000100001212211212121211222211211112122212211112111122122121122222212211212112121111111111111111111111", "positions_angstrom": [[6.169, 8.598, 8.501], [3.554, 0.658, 13.552], [9.934, 3.19, 9.672], [9.025, 0.571, 11.71], [7.009, 2.294, 13.058], [3.147, 6.063, 6.741], [1.952, 7.318, 11.247], [7.966, 6.501, 5.998], [5.631, 8.153, 9.992], [6.006, 7.88, 14.267], [9.561, 4.144, 12.15], [3.481, 0.656, 8.161], [6.672, 3.497, 12.063], [1.668, 5.991, 7.432], [6.31, 8.105, 12.698], [1.436, 3.488, 6.132], [5.17, 9.224, 14.754], [4.064, 2.195, 13.449], [7.749, 8.847, 8.692], [2.093, 6.142, 13.541], [5.016, 1.301, 10.151], [7.528, 0.99, 12.229], [9.06, 3.06, 6.478], [9.16, 4.525, 7.122], [2.323, 1.757, 8.349], [9.46, 4.44, 10.56], [6.462, 4.525, 10.86], [0.882, 6.98, 10.117], [2.502, 4.258, 5.119], [5.231, 5.897, 5.341], [8.824, 7.874, 9.42], [7.904, 4.688, 10.136], [0.892, 1.212, 8.87], [1.892, 6.64, 8.911], [6.464, 7.45, 11.216], [9.696, 2.964, 13.224], [6.396, 6.218, 6.485], [3.642, 9.688, 14.201], [6.425, 4.864, 7.422], [9.197, 1.808, 7.511], [5.043, 6.599, 14.615], [5.918, 7.503, 7.341], [6.14, 3.351, 6.845], [2.119, 2.193, 6.796], [5.834, 2.175, 7.915], [2.939, 2.827, 9.423], [3.899, 4.96, 5.769], [10.469, 5.677, 10.404], [10.445, 3.09, 5.538], [4.702, 3.563, 6.096], [9.752, 9.242, 15.471], [3.839, 2.723, 11.94], [10.346, 8.246, 9.908], [10.077, 1.598, 12.433], [5.952, 5.941, 11.415], [4.238, 2.723, 10.4], [5.226, 3.946, 9.996], [9.103, 0.747, 10.08], [7.493, 2.953, 5.963], [3.3, 8.524, 13.141], [8.017, 7.398, 10.746], [9.298, 9.556, 12.17], [0.234, 9.241, 17.974], [9.209, 6.753, 8.329], [0.376, 6.528, 6.511], [5.028, 0.92, 8.58], [7.307, 7.659, 15.25], [9.854, 1.72, 8.994], [5.696, 10.062, 8.08], [9.309, 6.097, 6.881], [1.32, 4.409, 7.492], [2.018, 7.589, 12.823], [7.354, 10.148, 22.063], [7.33, 6.028, 18.868], [2.1, 2.412, 23.829], [5.604, 3.783, 22.353], [7.711, 0.952, 16.229], [10.141, 3.876, 18.087], [3.856, 6.367, 23.456], [1.949, 1.385, 19.895], [2.104, 3.782, 22.356], [7.056, 7.276, 17.378], [9.103, 9.034, 22.356], [1.984, 4.077, 20.131], [5.607, 5.222, 23.88], [7.389, 9.784, 19.663], [0.359, 10.467, 19.644], [7.353, 7.622, 21.872], [0.356, 6.369, 23.456], [0.351, 7.621, 21.872], [9.104, 7.663, 23.829], [5.652, 8.764, 20.261], [4.008, 9.548, 17.133], [5.606, 10.472, 23.879], [5.196, 4.33, 18.333], [1.472, 3.169, 16.282], [9.226, 9.248, 20.334], [8.821, 3.894, 20.274], [2.101, 7.662, 23.831], [4.519, 5.92, 19.3], [2.103, 9.033, 22.357], [7.356, 6.368, 23.455], [3.849, 7.621, 21.873], [9.098, 6.646, 17.06], [0.354, 1.119, 23.454], [0.354, 10.146, 22.066], [1.371, 2.937, 18.382], [6.91, 3.353, 18.005], [8.718, 0.914, 19.226], [8.264, 2.783, 13.973], [0.35, 2.37, 21.87], [10.446, 6.932, 19.506], [3.688, 5.327, 16.118], [2.174, 4.792, 14.971], [9.183, 5.331, 18.938], [9.104, 10.472, 23.879], [3.848, 2.37, 21.87], [7.444, 2.476, 19.663], [0.356, 4.898, 22.066], [2.105, 10.471, 23.88], [1.767, 5.424, 18.253], [5.601, 2.413, 23.825], [0.836, 6.569, 15.79], [3.993, 7.715, 19.643], [2.107, 5.22, 23.881], [3.854, 1.119, 23.454], [9.101, 2.413, 23.825], [3.854, 4.897, 22.066], [5.602, 7.663, 23.827], [9.104, 3.784, 22.354], [7.801, 9.144, 17.846], [7.355, 1.12, 23.452], [3.853, 10.146, 22.066], [5.535, 3.418, 20.18], [3.677, 2.903, 18.322], [5.604, 9.034, 22.355], [4.027, 1.581, 19.824], [7.35, 2.373, 21.869], [0.344, 3.452, 14.313], [9.553, 0.116, 16.793], [9.105, 5.222, 23.879], [6.081, 0.896, 19.71], [7.355, 4.899, 22.064], [2.804, 8.0, 17.923], [1.996, 5.329, 19.595], [9.24, 7.412, 13.242], [4.892, 5.856, 15.764], [2.079, 6.487, 20.384], [0.766, 8.589, 13.136], [0.424, 1.189, 17.992], [3.275, 3.301, 14.294], [5.648, 2.061, 13.892], [9.492, 7.346, 15.191], [5.909, 5.609, 16.645], [10.369, 1.458, 15.505], [0.968, 7.341, 17.653], [5.272, 8.15, 17.721], [5.256, 0.71, 16.676], [2.786, 9.674, 15.562], [3.748, 10.311, 18.891], [0.54, 2.586, 15.451], [9.932, 8.54, 12.825], [0.924, 7.421, 20.477], [6.479, 0.861, 16.429], [1.604, 8.748, 20.255]]}, "structure_after_r2SCAN": {"cell_angstrom": [10.5, 10.5, 29.0], "elements": "Si O O Si Si O O O O Si O O O Si O Si O Si O O O O Si O Si Si Si Si O O Si O O O Si Si Si Si O O O O Si O O O Si O O O O O O O O Si O O O O O O O O O Si O Si O Si O Si O O O Hf O O Hf O Hf Hf Hf O O Hf Hf O Hf O O O Hf O Hf O O O O O Hf Hf O O Hf O Hf O O O O O O Hf Hf O O Hf O O O O O Hf O Hf O O O Hf O Hf O O O Hf Hf O O Hf O O O O B O B O O O O O Sn O O Sn O O O O B B B B O", "tags": "011110101110101011011100011100110011010010000101001111111101111000100001212211212121211222211211112122212211112111122122121122222212211212112121111111111111111111111", "positions_angstrom": [[6.169, 8.598, 8.501], [3.385, 0.818, 13.557], [9.937, 3.204, 9.647], [8.914, 0.639, 11.724], [6.904, 2.398, 13.078], [3.147, 6.063, 6.741], [1.89, 7.342, 11.302], [7.966, 6.501, 5.998], [5.628, 8.205, 10.0], [5.853, 8.057, 14.301], [9.531, 4.127, 12.133], [3.481, 0.656, 8.161], [6.596, 3.627, 12.114], [1.668, 5.991, 7.432], [6.235, 8.122, 12.726], [1.436, 3.488, 6.132], [5.059, 9.446, 14.654], [3.95, 2.33, 13.456], [7.749, 8.847, 8.692], [1.857, 6.307, 13.658], [4.988, 1.327, 10.15], [7.422, 1.126, 12.195], [9.06, 3.06, 6.478], [9.16, 4.525, 7.122], [2.323, 1.757, 8.349], [9.45, 4.442, 10.548], [6.435, 4.574, 10.845], [0.875, 6.989, 10.124], [2.502, 4.258, 5.119], [5.231, 5.897, 5.341], [8.813, 7.869, 9.43], [7.889, 4.694, 10.134], [0.892, 1.212, 8.87], [1.892, 6.64, 8.911], [6.44, 7.496, 11.239], [9.611, 2.995, 13.262], [6.396, 6.218, 6.485], [3.5, 9.856, 14.236], [6.425, 4.864, 7.422], [9.197, 1.808, 7.511], [4.863, 6.804, 14.694], [5.918, 7.503, 7.341], [6.14, 3.351, 6.845], [2.119, 2.193, 6.796], [5.834, 2.175, 7.915], [2.929, 2.844, 9.406], [3.899, 4.96, 5.769], [10.457, 5.685, 10.407], [10.445, 3.09, 5.538], [4.702, 3.563, 6.096], [9.419, 9.601, 15.674], [3.795, 2.836, 11.926], [10.333, 8.251, 9.906], [9.982, 1.594, 12.524], [5.906, 5.992, 11.363], [4.223, 2.76, 10.391], [5.228, 3.958, 9.965], [9.073, 0.795, 10.097], [7.493, 2.953, 5.963], [3.095, 8.675, 13.21], [8.001, 7.419, 10.768], [9.072, 9.607, 12.162], [-0.072, 9.625, 18.198], [9.209, 6.753, 8.329], [0.376, 6.528, 6.511], [5.028, 0.92, 8.58], [7.087, 7.9, 15.392], [9.854, 1.72, 8.994], [5.696, 10.062, 8.08], [9.309, 6.097, 6.881], [1.32, 4.409, 7.492], [1.844, 7.718, 12.866], [7.028, 10.554, 22.299], [7.006, 6.423, 19.039], [1.774, 2.818, 24.065], [5.278, 4.19, 22.59], [7.398, 1.314, 16.422], [9.86, 4.324, 18.283], [3.53, 6.773, 23.692], [1.626, 1.775, 20.135], [1.778, 4.188, 22.592], [6.754, 7.663, 17.542], [8.777, 9.44, 22.592], [1.65, 4.474, 20.36], [5.28, 5.628, 24.116], [7.045, 10.186, 19.883], [0.041, 10.852, 19.872], [7.026, 8.028, 22.108], [0.03, 6.775, 23.692], [0.025, 8.027, 22.108], [8.778, 8.07, 24.065], [5.318, 9.164, 20.486], [3.652, 9.889, 17.332], [5.28, 10.878, 24.115], [4.871, 4.746, 18.577], [1.198, 3.483, 16.443], [8.894, 9.679, 20.566], [8.488, 4.297, 20.487], [1.775, 8.068, 24.067], [4.201, 6.364, 19.515], [1.777, 9.439, 22.594], [7.03, 6.775, 23.691], [3.522, 8.027, 22.109], [8.843, 7.052, 17.303], [0.028, 1.526, 23.69], [0.028, 10.553, 22.302], [1.055, 3.337, 18.587], [6.549, 3.721, 18.221], [8.336, 1.31, 19.406], [8.167, 2.858, 13.995], [0.024, 2.776, 22.106], [10.133, 7.326, 19.744], [3.455, 5.53, 16.16], [2.018, 4.897, 14.998], [8.87, 5.737, 19.168], [8.778, 10.878, 24.116], [3.521, 2.776, 22.106], [7.096, 2.878, 19.893], [0.03, 5.304, 22.302], [1.778, 10.877, 24.116], [1.494, 5.826, 18.483], [5.275, 2.82, 24.061], [0.587, 6.975, 15.961], [3.643, 8.137, 19.895], [1.781, 5.627, 24.117], [3.528, 1.526, 23.69], [8.775, 2.82, 24.061], [3.528, 5.303, 22.302], [5.276, 8.069, 24.064], [8.778, 4.19, 22.59], [7.474, 9.528, 18.067], [7.029, 1.526, 23.688], [3.527, 10.552, 22.302], [5.214, 3.863, 20.414], [3.351, 3.302, 18.551], [5.277, 9.44, 22.591], [3.683, 1.971, 20.058], [7.023, 2.779, 22.105], [0.22, 3.55, 14.362], [9.223, 0.46, 17.032], [8.779, 5.628, 24.116], [5.726, 1.306, 19.988], [7.029, 5.305, 22.3], [2.457, 8.388, 18.153], [1.684, 5.729, 19.832], [9.03, 7.592, 13.451], [4.649, 6.134, 15.878], [1.754, 6.878, 20.639], [0.568, 8.705, 13.076], [0.066, 1.601, 18.245], [3.147, 3.445, 14.303], [5.533, 2.173, 13.901], [9.251, 7.696, 15.398], [5.584, 6.014, 16.865], [10.107, 1.73, 15.731], [0.633, 7.68, 17.852], [4.97, 8.565, 17.879], [4.932, 0.985, 16.75], [2.655, 9.872, 15.601], [3.417, 10.715, 19.074], [0.309, 2.827, 15.61], [9.72, 8.638, 12.876], [0.607, 7.813, 20.716], [6.161, 1.179, 16.563], [1.293, 9.144, 20.494]]}, "run_times": ["melt and quench of 2 cells with the learned potential PET-MAD, 64 runs (165 atoms): 3,891 to 7,274 s each on 4 vCPUs (AMD EPYC).", "r²SCAN relaxation, 127 runs (165 atoms): 132 to 909 s each on 16 vCPUs (AMD EPYC, Intel Xeon).", "HSE06 single point, 4 runs (165 atoms): 714 to 772 s each on 16 vCPUs (Intel Xeon)."]}